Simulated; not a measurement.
{"material": "amorphous Sb₃₀Se₇₀", "nominal_atomic_percent": {"Sb": 30.0, "Se": 70.0}, "how_its_cells_were_made": "A learned potential (a NEP) made 4 melts of about 100 atoms. Molecular dynamics on the forces of r²SCAN+rVV10, by our DFT code at Γ and a low cutoff, cooled them from 1200 to 300 K at 14 K/ps, under 0.3 GPa. The same functional and build, without spin, then relaxed each glass's atoms and volume at 0 K. The load was chosen to bring six trial glasses near their measured densities when a learned potential cooled them. So fast a quench leaves more disorder than a real glass has, and keeps some of its melt's bonds. The composition may really crystallise or unmix.", "cell": "Number 2 of 4. One cell's values scatter about the glass's.", "atoms_in_the_cell": {"Sb": 30, "Se": 70}, "structure": {"method": "A quench on DFT's forces, last relaxed in r²SCAN+rVV10 by our DFT code.", "cubic_cell_side_angstrom": 14.598, "positions_angstrom": {"Sb": [[9.15, 7.09, 2.48], [9.91, 12.5, 4.63], [11.48, 3.91, 9.51], [5.08, 11.21, 1.75], [8.15, 0.54, 0.78], [6.47, 2.47, 4.95], [1.22, 12.48, 12.54], [0.1, 7.55, 12.6], [0.06, 11.1, 5.49], [1.39, 3.5, 14.22], [4.87, 5.73, 6.51], [11.17, 7.44, 9.73], [1.69, 12.51, 1.77], [4.87, 10.5, 10.14], [5.77, 4.42, 13.82], [7.27, 8.67, 14.18], [0.14, 7.75, 8.74], [10.56, 5.42, 13.28], [7.71, 6.35, 10.57], [2.36, 1.45, 3.12], [4.0, 6.33, 10.14], [10.81, 12.41, 1.01], [8.19, 8.01, 7.06], [10.45, 4.42, 5.21], [11.95, 9.28, 4.19], [0.95, 7.19, 1.48], [7.13, 13.24, 8.21], [5.16, 1.11, 11.77], [8.97, 14.42, 11.82], [2.88, 13.76, 9.0]], "Se": [[13.27, 3.87, 11.49], [5.81, 0.25, 3.67], [1.12, 1.13, 0.86], [5.19, 13.15, 5.16], [11.82, 1.19, 4.63], [4.15, 11.69, 7.96], [13.21, 7.09, 4.94], [2.77, 10.25, 2.55], [13.13, 3.9, 7.48], [5.4, 8.22, 8.87], [12.14, 13.01, 12.0], [11.38, 1.31, 9.88], [10.27, 7.81, 12.2], [0.26, 5.51, 10.86], [0.55, 0.34, 11.93], [3.7, 2.18, 9.86], [7.15, 11.91, 5.8], [9.8, 13.2, 8.2], [10.91, 3.25, 1.78], [13.76, 12.95, 8.91], [10.36, 9.82, 1.04], [1.73, 7.76, 5.28], [3.94, 13.35, 0.77], [7.19, 3.34, 2.58], [1.59, 9.46, 7.0], [1.54, 2.62, 6.4], [7.29, 1.06, 10.25], [1.86, 13.63, 4.1], [5.92, 2.0, 0.96], [5.99, 4.61, 9.75], [1.82, 8.46, 10.56], [8.16, 5.5, 4.31], [2.32, 7.63, 13.91], [9.62, 9.28, 8.79], [6.73, 8.09, 2.05], [2.72, 4.33, 1.76], [0.75, 11.59, 10.06], [13.01, 9.23, 10.0], [12.21, 12.52, 3.15], [7.29, 13.43, 13.61], [13.45, 11.66, 13.41], [12.17, 8.68, 0.05], [9.56, 0.53, 4.61], [5.24, 10.26, 13.95], [9.0, 5.69, 7.84], [0.43, 2.73, 4.29], [5.9, 6.99, 12.64], [8.9, 4.26, 11.63], [14.43, 1.91, 7.83], [13.92, 5.74, 0.11], [11.89, 5.01, 3.07], [4.22, 3.75, 4.93], [7.32, 11.4, 10.03], [10.31, 0.84, 7.74], [4.09, 13.35, 11.33], [3.49, 3.8, 12.66], [0.26, 13.32, 6.86], [11.48, 6.45, 6.52], [8.58, 5.56, 0.36], [9.4, 8.99, 4.84], [4.57, 5.66, 1.22], [2.76, 5.51, 7.98], [4.0, 7.61, 4.83], [14.05, 9.41, 1.37], [4.47, 0.97, 7.98], [12.38, 10.5, 6.47], [12.27, 1.41, 2.33], [12.96, 0.44, 12.84], [8.57, 12.16, 2.38], [9.69, 1.63, 13.56]]}}, "density": {"method": "The volume that r²SCAN+rVV10 gave in our DFT code, after its own quench.", "known_error": "It wasn't checked against measurements of glasses with Sb or Te.", "g_per_cm3": 4.9}, "thermal_conductivity": {"method": "Calculated by the harmonic theory of Allen and Feldman, in r²SCAN+rVV10 without spin, by our plane-wave PAW DFT code. That relaxed the cell's atoms again at its volume, to 0.003 eV/Å, and found its force constants by perturbation theory, at 300 eV and Γ. They were interpolated to 4×4×4 wavevectors, with the long-ranged forces of the Born charges. A mode's diffusivity sums its couplings to the others by the heat flux, and we gave that sum's delta function a Gaussian's standard deviation of 0.33 meV, which is four spacings of the lower half of the modes. The modes have Bose–Einstein statistics, and the structure is frozen at every temperature. Anharmonicity, the long free paths of sound waves, any electrons' heat and a film's interfaces are left out.", "known_error": "It usually reads low, and it failed its check on changes. For about 35 chalcogenide glasses and films at room temperature, it gave a median of about 0.75 of the measured value, and 0.6 to 1.15 for eight in ten. Most bulk selenides read about 0.7, as did Ge₂Sb₂Te₅, the best-measured film, while one laboratory's films and two Te-rich glasses mostly read high. It followed the changes among bulk Ge–Ga–Se glasses, but among like tellurides it did worse than assuming none. Other temperatures are unchecked, and many such glasses soften or crystallise below 600 K. Those checks were on cells that learned potentials had cooled, and none has tested cells that DFT cooled.", "at_300_k_w_per_m_k": 0.147, "along_x_y_and_z_at_300_k_w_per_m_k": [0.145, 0.148, 0.147], "by_temperature_w_per_m_k": {"100 K": 0.133, "150 K": 0.141, "200 K": 0.144, "250 K": 0.146, "300 K": 0.147, "400 K": 0.148, "500 K": 0.148, "600 K": 0.149}}, "dielectric_response": {"method": "Perturbation theory in r²SCAN+rVV10 by our DFT code, on one shifted k-point, with the ions' part from the harmonic modes at Γ. One soft mode can dominate that part in a cell.", "known_error": "These weren't checked against measurements, and defect levels in a quenched cell's gap can inflate them. In 99 chalcogenide cells the electronic constant was a median 6% above that of a method in VASP, and the static one 9%.", "electronic_dielectric_constant": 9.25, "static_dielectric_constant": 18.5, "mean_born_charges_e": {"Sb": 2.89, "Se": -1.24}}, "run_times": ["r²SCAN+rVV10 relaxation, perturbation theory with a field and Allen–Feldman sums in our DFT code (100 atoms): 888 s on 16 vCPUs (AMD EPYC)."]}